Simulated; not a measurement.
{"formula": "CsAuSe3", "space_group": "C2/c", "property": "Seebeck coefficient against doping and temperature", "of": {"carriers": "holes"}, "method": {"name": "Boltzmann equation at a constant relaxation time, on HSE06's bands with spin–orbit coupling, as our own script fitted them to its levels and r²SCAN's", "program": "The DFT code and BoltzTraP2 26.3.1", "known_error": "In our only tests with gaps over 1 eV in r²SCAN, on three oxides and TiCoSb, whose gaps reach 2.2 eV, it fell short of all 14 measured coefficients, typically by a third."}, "notes": ["BoltzTraP2 interpolated the bands from 228 k-points that symmetry leaves distinct, and misses further points near the edges by about 2 meV.", "Each mass is that of one parabolic band with as many holes and the same conductivity or Seebeck coefficient.", "The values without an axis are for grains of all orientations side by side. In so low a symmetry the axes are the conductivity's principal ones, which are found anew at each doping and temperature.", "While one sign of carrier conducts, the coefficient depends on how the relaxation time changes with energy, and not on its length. The second set of values has scattering in proportion to the density of states, which in doped crystals missed measurements by more, nearly always falling short, and sometimes had the wrong sign.", "Doping only moves the Fermi level in the static crystal's bands, which is crude at 10²¹ per cm³. Phonon drag and polarons are left out, and whether the crystal can be so doped or so heated isn't calculated.", "The remaining notes are on the crystal's structure and ground state.", "The gap in r²SCAN+rVV10 is typically 20 to 30% too narrow, by our tests."], "caution": "Some of these results are doubtful; see the notes after them.", "values": {"net_doping_per_cm3": [1e+18, 1e+19, 1e+20, 1e+21], "seebeck_coefficient_microvolt_per_K": {"300 K": [506, 311, 137, 65], "600 K": [626, 429, 243, 112], "900 K": [701, 503, 310, 144]}, "seebeck_coefficient_with_scattering_by_density_of_states_microvolt_per_K": {"300 K": [444, 249, 74, 6], "600 K": [538, 340, 151, 27], "900 K": [605, 407, 214, 61]}, "seebeck_coefficient_by_axis_microvolt_per_K": {"best conducting": {"300 K": [505, 309, 137, 75], "600 K": [634, 437, 253, 123], "900 K": [712, 514, 321, 153]}, "second": {"300 K": [505, 309, 133, 53], "600 K": [613, 416, 228, 97], "900 K": [685, 487, 294, 131]}, "third": {"300 K": [512, 317, 143, 57], "600 K": [628, 431, 244, 106], "900 K": [699, 501, 307, 138]}}, "conductivity_over_relaxation_time_1e18_per_ohm_m_s": {"300 K": [0.037, 0.36, 3.2, 19], "600 K": [0.027, 0.27, 2.5, 18], "900 K": [0.02, 0.2, 2.0, 16]}, "conductivity_over_relaxation_time_by_axis_1e18_per_ohm_m_s": {"best conducting": {"300 K": [0.047, 0.47, 4.1, 27], "600 K": [0.035, 0.35, 3.3, 26], "900 K": [0.028, 0.28, 2.7, 23]}, "second": {"300 K": [0.037, 0.36, 3.2, 15], "600 K": [0.025, 0.25, 2.3, 14], "900 K": [0.018, 0.18, 1.7, 12]}, "third": {"300 K": [0.026, 0.26, 2.3, 14], "600 K": [0.02, 0.19, 1.8, 13], "900 K": [0.015, 0.15, 1.4, 11]}}, "undoped_seebeck_coefficient_microvolt_per_K": {"900 K": -320}, "undoped_seebeck_coefficient_with_scattering_by_density_of_states_microvolt_per_K": {"900 K": -790}, "undoped_seebeck_coefficient_by_axis_microvolt_per_K": {"best conducting": {"900 K": -412}, "second": {"900 K": -386}, "third": {"900 K": 0}}, "undoped_conductivity_over_relaxation_time_1e18_per_ohm_m_s": {"900 K": 0.00013}, "undoped_conductivity_over_relaxation_time_by_axis_1e18_per_ohm_m_s": {"best conducting": {"900 K": 0.00019}, "second": {"900 K": 0.00013}, "third": {"900 K": 8.1e-05}}, "undoped_carriers_of_each_sign_per_cm3": {"900 K": 2200000000000000.0}, "fermi_level_below_the_valence_band_top_eV": {"300 K": [-0.09, -0.03, 0.05, 0.2], "600 K": [-0.25, -0.13, 0.0, 0.18], "900 K": [-0.44, -0.26, -0.08, 0.14]}, "conductivity_mass_in_electron_masses": {"300 K": [0.77, 0.78, 0.88, 1.5], "600 K": [1.1, 1.1, 1.1, 1.6], "900 K": [1.4, 1.4, 1.4, 1.8]}, "seebeck_mass_in_electron_masses": {"300 K": [1.1, 1.1, 1.2, 2.2], "600 K": [1.4, 1.4, 1.5, 2.1], "900 K": [1.7, 1.7, 1.7, 1.9]}, "highest_power_factor_over_relaxation_time_1e10_W_per_m_K2_s": {"300 K": 8.0, "600 K": 22, "900 K": 32}, "doping_at_that_power_factor_per_cm3": {"300 K": 1e+21, "600 K": 9e+20, "900 K": 8e+20}, "seebeck_coefficient_at_that_power_factor_microvolt_per_K": {"300 K": 65, "600 K": 117, "900 K": 156}, "with_a_coefficient_of_at_least_100_microvolt_per_K": {"highest_power_factor_over_relaxation_time_1e10_W_per_m_K2_s": {"300 K": 6.0}, "doping_at_that_power_factor_per_cm3": {"300 K": 1e+20}, "seebeck_coefficient_at_that_power_factor_microvolt_per_K": {"300 K": 137}}, "gap_of_these_bands_eV": 1.71}, "structure": {"cell": {"a": 6.519, "b": 13.524, "c": 7.576, "beta": 111.72}, "sites": [["Cs", "4e", 0, 0.1518, 0.25], ["Au", "4e", 0, 0.4259, 0.25], ["Se", "4e", 0, 0.8035, 0.25], ["Se", "8f", 0.2181, 0.4133, 0.0526]], "relaxed_in": "r²SCAN+rVV10", "starting_structure": "a measured one from the Crystallography Open Database"}, "ground_state": {"method": "r²SCAN+rVV10", "program": "dft", "energy_above_hull_meV_per_atom": 7, "magnetic_order": "none"}, "notes_on_the_results": {"notes": ["The bands are r²SCAN's, corrected by a fit to HSE06's own levels at 39 k-points. Near the edges the fit misses a point that is left out of it by about 7 meV, on average.", "The bands have a gap of 1.71 eV, against a gap of 1.24 eV in r²SCAN with spin–orbit coupling.", "Within 0.3 eV of their top, the valence bands have maxima at a point near k = (0.42, 1, −0.37) (2 valleys) and at a point near k = (0.44, 0, −0.63) (2 valleys, 0.24 eV lower). Here k is in the reciprocal axes of the conventional cell. Valleys with a barrier of under 15 meV between them count as one.", "The undoped values hang on the gap, and the coefficient above all on the assumption that electrons and holes have the same relaxation time. At 900 K they hold only for a perfect crystal, since a real one's defects can outnumber so few carriers. At 900 K the coefficient can be tens of μV/K off, since the sums count no state over 18 kT from the Fermi level. At 300 and 600 K the gap is too wide for the sums to give them.", "The highest power factor is sought among the dopings of 10¹⁷ to 10²¹ per cm³ that give the coefficient the carriers' own sign, and leave the Fermi level within 0.5 eV of the gap. At 300 K it is still rising at one of those limits. At 300 K its coefficient is under 100 μV/K in size, so the carriers' own conduction of heat would leave a poor thermoelectric."]}, "run_times": {"this_property": ["r²SCAN single point, 2 runs (10 atoms): 13 s (36 k-points) and 26 s (120 k-points) on 4 vCPUs (AMD EPYC).", "r²SCAN single point with band energies (10 atoms, 36 k-points, bands at 98 k-points): 10 s on 16 vCPUs (AMD EPYC).", "r²SCAN single point with band energies, 2 runs (10 atoms, 36 k-points): 21 s (bands at 28 k-points) and 21 s (bands at 30 k-points) on 4 vCPUs (AMD EPYC).", "r²SCAN+SOC single point with band energies, 7 runs (10 atoms, 36 k-points): from 13 s (bands at 39 k-points) to 92 s (bands at 74 k-points) on 16 vCPUs, summing to 3.9 min.", "Gaussian-process model of a hybrid's correction to the bands, 3 runs: 1 s each on 4 vCPUs (AMD EPYC), summing to 3 s.", "HSE06+SOC single point with band energies, 3 runs (10 atoms, 20 k-points, light settings): from 92 s to 2.3 min (both of those: bands at 9 k-points) on 32 vCPUs (Intel Xeon), summing to 5.6 min.", "BoltzTraP2, band interpolation and Boltzmann transport (10 atoms, 8 bands, 228 irreducible k-points): 4 s on 4 vCPUs (AMD EPYC).", "BoltzTraP2, band interpolation and search for valleys (10 atoms, 8 bands, 228 irreducible k-points): 2 s on 4 vCPUs (AMD EPYC).", "Together these used 4.2 vCPU-hours."]}}